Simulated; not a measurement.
{"formula": "Ca3UO6", "space_group": "P2_1/c", "property": "Bader charges", "method": {"name": "r²SCAN, with Bader's analysis of the density", "program": "our DFT code", "known_error": "In our tests on over 100 crystals, our DFT code's and VASP's mean charges of an element differed by 0.01 e in the median, and by about 0.3 e at most, in perchlorates, where our DFT code's match a calculation with all the electrons."}, "notes": ["A Bader charge is not an oxidation state: in a salt it's usually smaller, and in an alloy it also counts how the atoms share the space.", "Our own script averages the atoms' charges, and gives any maximum of the density on a bond between two like atoms of a non-metal or metalloid to those atoms.", "The values leave out spin–orbit coupling.", "The remaining notes are on the crystal's structure and ground state.", "A real form can lie above another if it is made at high pressure or temperature. DFT can also misrank two forms, as r²SCAN puts rutile above anatase, and hcp Co above bcc.", "Where empty 5f levels set the gap, that in r²SCAN can be far narrower than a hybrid functional's, and we haven't tested it against measurement.", "With spin–orbit coupling a gap in r²SCAN is usually too narrow, so it needn't be nearer the real one than the gap without."], "caution": "The crystal's structure or ground state is in some doubt; see the notes after the results.", "structure": {"cell": {"a": 5.713, "b": 5.954, "c": 10.013, "beta": 123.97}, "sites": [["Ca", "2a", 0, 0, 0], ["Ca", "4e", 0.224, 0.0541, 0.7409], ["U", "2d", 0.5, 0, 0.5], ["O", "4e", 0.1482, 0.1786, 0.4444], ["O", "4e", 0.2398, 0.7145, 0.4172], ["O", "4e", 0.3979, 0.0705, 0.2677]], "relaxed_in": "r²SCAN", "starting_structure": "a calculated one from the Materials Project"}, "values": {"mean_charges_e": {"Ca": 1.6, "U": 2.93, "O": -1.29}, "mean_basin_volumes_Å3": {"Ca": 12.0, "U": 14.0, "O": 15.2}}, "ground_state": {"method": "r²SCAN", "program": "our DFT code", "energy_above_hull_meV_per_atom": 25, "magnetic_order": "none"}, "notes_on_the_results": {"notes": ["The remaining notes are on the crystal's structure and ground state.", "The crystal lies 25 meV per atom above another structure of this formula, one from the Materials Project in space group R-3."]}, "run_times": {"this_property": ["Our DFT code, r²SCAN single point with Bader charges (20 atoms, 140 k-points): 14 s on 16 vCPUs (AMD EPYC)."]}}